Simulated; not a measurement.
{"step": "Ru(C2H5)Cp(CO)2* → Ru(cyclo[CCHCHCHCH])(C2H5)(CO)2* + H*", "covered_by": "CO*, 12 in the cell, or 7.5 a nm²", "abbreviations": {"Cp": "cyclopentadienyl, C5H5"}, "face": "Ru(0001)", "about": "Part of a network of reactions for the thermal atomic layer deposition of Ru on itself. The slab was cut from the crystal at rev-vdW-DF2's lattice (a = 2.711, c = 4.276 Å), and is 6.4 Å thick, with its lowest 50% of atoms held. In rev-vdW-DF2's tests of this slab with Cl, CO and an adatom, a finer k-mesh than the energies' moved an energy of adsorption by up to 0.01 eV (0.5%), a wider cell (where the site was the same) by 0.01 eV (0.6%), and more held layers by 0.07 eV (3.3%), where the percentages are of those energies' mean size.", "method": "Plane-wave PAW DFT in our DFT code. rev-vdW-DF2 made the structures and vibrations, from starts that learned potentials proposed, and r²SCAN+rVV10, optB88-vdW and RPBE are single points on those structures. optB88-vdW is close kin to rev-vdW-DF2, so their agreement shows little. RPBE has no dispersion, so it binds large fragments too weakly, to the slab and to each other. A star marks what is adsorbed. Energies are electronic, with no zero-point energy unless they say so. PET-MAD ran with D3 dispersion. The slab is Ru100, with its lowest 50 atoms held, in a cell of 1.59 nm² by 25 Å, with a dipole correction. Its k-mesh is 2×2 shifted for structures and 3×3 shifted for energies, which are extrapolated from a Gaussian smearing of 0.2 eV. Each energy had a search for lower electronic states. rev-vdW-DF2's also tested for a magnet, and the other methods have spin only where it found one. In a bond or a structure the slab's atoms are marked (s) and the layer's (l), and z is from the slab's highest atom under the layer alone. Atoms count as bonded within 1.22 times the sum of their covalent radii plus 0.1 Å, and hollows of different stacking aren't told apart. Wavenumbers are with the slab held still, so by the reduced mass the stretch of a bond to one of its atoms is too low, by up to about half where that atom is much the lighter. The layer is held still too, so the stretch of a heavy atom's bond to one of its light atoms can be several times too low. The layer's copies are spectators, and whatever the equation names is added to them. Every structure has that same count, which stay whole on the slab but are arranged anew, and its energy is taken against the layer alone, as its own search arranged it, which needn't be the lowest way. What is added can squeeze the spectators into the rest of a small cell, which can cost more than on a wide face at this coverage. Only a metal atom that is added, bare or in a complex, may bond to spectators, and not if one of its ligands is their like. Any other bond to one counts as another species, and so as another step. Whether such a layer would form, or last at a process's temperature, isn't tested here. Each reactant and product is at its lowest found, in a cell of its own with the whole layer. But Ru(C2H5)Cp(CO)2* was sought by landing the free molecule, so a lower form may lie behind a barrier. A path may pass through such a form, and the values still count from the given one.", "the_layer_alone_in_rev-vdW-DF2": {"copies_by_their_bonds": {"C to 1 Ru": 9, "C to 3 Ru": 3}}, "search": "The learned potential PET-MAD began 18 scans and 40 guesses with the bonds half made, tried tops in 64 further arrangements of the spectators, and refined the lowest. DFT tried 3 of its lowest paths, and a lower one may exist. Moves between sites, of the spectators too, are taken to be faster than the step.", "known_errors": ["Against 15 barriers of small molecules on Ru, Rh, Ir and NiAl, derived from measurements (three are those of functionals that match molecular beams, one of them RPBE), the mean absolute error was 0.41 eV (46% of the mean size) in rev-vdW-DF2, 0.50 (55%) in r²SCAN+rVV10, 0.35 (39%) in optB88-vdW and 0.16 (18%) in RPBE. On average rev-vdW-DF2 put the 7 from the gas 0.56 eV (77%) too low, the 5 splittings on the surface 0.29 eV (31%) too low and the 3 recombinations 0.28 eV (22%) too high. In rev-vdW-DF2, 29 differences between them of over 0.2 eV (0.87 on average) were 58% off, and 86% had the right sign. So rev-vdW-DF2 missed our pass mark (0.2 eV and 25%, with differences under 50% off and 85% right in sign). RPBE met it. Trends between faces are barely tested. No measured case had a halogen, a precursor or a large ligand, or was on Mo or a silicide.", "In all 26 whole reactions that were checked against tabulated enthalpies (of metal halides, carbonyls and RuO₄), all four methods put the way from the gaseous precursor to the film too far uphill, by a mean 1.6 to 1.9 eV a molecule (47% to 57% of the mean size). Their spread doesn't show this error, and how it's shared among the steps is unknown.", "That check is of clean faces. Among spectators only two values were checked, water's binding among O on Ru and CO's barrier to burning among O on Rh (with 0.44 of a layer, against the measured 0.5), and the mean absolute error was 0.18 eV (20% of the mean size) in rev-vdW-DF2, 0.33 (37%) in r²SCAN+rVV10, 0.18 (21%) in optB88-vdW and 0.27 (30%) in RPBE. These are too few for a pass.", "A lower arrangement may exist. A fragment that is no step's reactant has seldom had such a start.", "Of 161 random states and tops on covered faces, a search twice as long from another seed found one lower by over 0.1 eV for 29 (18%), by 1.12 eV at most, and only a higher one for 25. It found one for 1 of the 2 that had none.", "In 14 random cases with no spin in the narrower cells, VASP's r²SCAN+rVV10 gave the saddles' heights over their two ends within 0.008 eV of this program's on average (1.0% of their mean size), and 0.04 eV at worst."], "outcome": "The top is a saddle that was converged on DFT's forces, with a negative curvature along its mode. DFT relaxations from its two sides gave the structures before and after it. Those could stop at 0.05 eV/Å, so either may be a shelf and no true minimum.", "top_above_the_reactants_eV": {"covered": {"rev-vdW-DF2": 0.5, "r²SCAN+rVV10": 0.45, "optB88-vdW": 0.67, "RPBE": 0.71, "range": "0.26 eV, 45% of their mean size (0.22 eV without RPBE)"}, "clean": {"rev-vdW-DF2": 0.19, "r²SCAN+rVV10": 0.15, "optB88-vdW": 0.3, "RPBE": 0.49}}, "top_above_the_free_molecule_eV": {"covered": {"rev-vdW-DF2": -1.99, "r²SCAN+rVV10": -2.47, "optB88-vdW": -1.62, "RPBE": 2.27, "range": "4.74 eV, 227% of their mean size (0.85 eV without RPBE)", "signs": "differ, but only by RPBE's"}, "clean": {"rev-vdW-DF2": -2.62, "r²SCAN+rVV10": -3.17, "optB88-vdW": -2.34, "RPBE": 0.15}}, "rise_of_the_top_from_the_clean_face_eV": {"rev-vdW-DF2": 0.63, "r²SCAN+rVV10": 0.69, "optB88-vdW": 0.72, "RPBE": 2.12, "range": "1.49 eV, 143% of their mean size (0.09 eV without RPBE)", "signs": "agree"}, "entrance": "PET-MAD pressed the molecule through the layer onto the slab and lifted it off in several ways, and DFT relaxed only the highest point of the lowest one or two, with the height of its centre held and springs that keep its bonds from stretching far, which can raise it. A point whose layer then moved by over 0.8 Å is passed over, so the easiest way in may be lower. It lay 4.8 Å from the slab, and at -0.03 eV against the free molecule in rev-vdW-DF2. So no clear barrier over the gas was seen, but the potential may hide one further in. The layer moved by up to 0.5 Å in that relaxation, so a point further in may lie higher.", "rates": {"about": "By transition-state theory, at kT/h over the highest in free energy of the top and the two sides, with no tunnelling, diffusion or count of equivalent paths. Where two fragments meet, a constant is per site, and is to be multiplied by both coverages. The adsorbate's atoms vibrate harmonically on a rigid slab, with imaginary modes and those under 50 cm⁻¹ raised to that, which understates the entropy of what is loosely bound. They leave out the layer's own vibrations and the entropy of its arrangements. The products apart have no energy here, so no rise to them is counted.", "°C": [200, 300, 400], "forward": {"rev-vdW-DF2_zero_point_change_to_the_top_eV": -0.14, "rev-vdW-DF2_prefactor_over_the_top_at_300_°C_per_s": "1.9e+12", "log10_rate_constant_per_s": {"rev-vdW-DF2": [8.3, 9.1, 9.6], "r²SCAN+rVV10": [8.9, 9.5, 10.0], "optB88-vdW": [6.6, 7.6, 8.4], "RPBE": [6.1, 7.2, 8.0], "range": [2.8, 2.3, 2.0], "range_without_RPBE": [2.3, 1.9, 1.6]}}, "from_the_gas": {"about": "Of an ideal gas that is trapped at every collision, and then either leaves or takes this step, on 15 sites a nm². It assumes a free way to where the path begins, which may be a ready hole in the layer, so the real chance may be orders of magnitude lower.", "collisions_per_site_and_s_at_10_Pa": [5100.0, 4600.0, 4300.0], "log10_chance_per_collision_if_the_way_in_is_free": {"rev-vdW-DF2": [0.0, 0.0, 0.0], "r²SCAN+rVV10": [0.0, 0.0, 0.0], "optB88-vdW": [0.0, 0.0, 0.0], "RPBE": [-30.9, -26.8, -23.9], "range": [30.9, 26.8, 23.9], "range_without_RPBE": [0.0, 0.0, 0.0]}}}, "in_rev-vdW-DF2": {"apart": {"Ru(C2H5)Cp(CO)2*": "Ru to 2 Ru; C to 2 Ru; O to 1 Ru (×2); C to 3 Ru", "H*": "H to 3 Ru"}, "along_the_path": {"before": {"eV_against_the_top_on_the_structures_mesh": -0.51, "parting_C17–H18_Å": 1.09, "bonded": "Ru to 3 Ru; C to 3 Ru (×2); O to 1 Ru (×2)"}, "top": {"eV_against_the_top_on_the_structures_mesh": 0.0, "parting_C17–H18_Å": 1.52, "bonded": "Ru to 3 Ru; C to 1 Ru; H to 1 Ru; C to 3 Ru (×2); O to 1 Ru (×2)"}, "after": {"eV_against_the_top_on_the_structures_mesh": -0.45, "parting_C17–H18_Å": 2.3, "bonded": "Ru to 3 Ru; C to 1 Ru; H to 3 Ru; C to 3 Ru (×2); O to 1 Ru (×2)"}}, "at_the_top": {"bonds_to_the_slab_Å": {"Ru1–Ru(s)": [2.75, 2.76, 2.86], "C17–Ru(s)": [2.12], "H18–Ru(s)": [1.69], "C19–Ru(s)": [2.2, 2.25, 2.31], "O20–Ru(s)": [2.16], "C21–Ru(s)": [2.22, 2.22, 2.27], "O22–Ru(s)": [2.15]}, "own_bonds_Å": {"Ru1–C2": 2.23, "C2–C5": 1.51, "Ru1–C9": 2.31, "Ru1–C11": 2.25, "C9–C11": 1.42, "Ru1–C13": 2.26, "C11–C13": 1.44, "Ru1–C15": 2.33, "C13–C15": 1.41, "Ru1–C17": 2.33, "C9–C17": 1.45, "C15–C17": 1.45, "Ru1–C19": 1.97, "C19–O20": 1.24, "Ru1–C21": 1.98, "C21–O22": 1.24}, "bader_charge_e": -0.69, "bader_charges_e": {"Ru1": 0.71, "C2": -0.11, "C5": 0.03, "C9": -0.09, "C11": -0.09, "C13": -0.09, "C15": -0.08, "C17": -0.24, "C19": 0.44, "O20": -1.05, "C21": 0.42, "O22": -1.04}, "work_function_eV": {"the_layer_alone": 6.45, "with_it": 5.7}, "wavenumbers_cm-1": "909i 83 88 90 119 129 155 183 197 201 224 238 251 278 300 307 321 339 352 356 402 412 427 438 465 511 551 563 587 699 802 811 821 822 877 899 934 963 987 1020 1036 1047 1107 1163 1165 1226 1273 1330 1360 1377 1389 1427 1438 1445 1453 1485 1690 2927 2984 2995 3021 3065 3147 3150 3170 3172", "to_the_nearest_spectators_Å": ["H18–C(l) 2.28", "H10–O(l) 2.42", "H16–O(l) 2.45"], "structure_Å": "Ru1 0.00 0.00 2.25; C2 -1.50 0.75 3.72; H3 -1.93 -0.17 4.13; H4 -2.26 1.24 3.12; C5 -1.01 1.69 4.81; H6 -0.43 2.54 4.42; H7 -1.90 2.11 5.32; H8 -0.42 1.18 5.58; C9 1.05 -1.96 2.87; H10 0.67 -2.96 2.66; C11 0.73 -1.19 4.01; H12 0.07 -1.50 4.82; C13 1.49 0.03 3.95; H14 1.52 0.82 4.70; C15 2.27 -0.01 2.77; H16 2.99 0.75 2.49; C17 1.97 -1.21 2.03; H18 2.85 -2.25 1.34; C19 -0.24 1.83 1.56; O20 -0.24 2.98 2.02; C21 -1.69 -0.74 1.53; O22 -2.71 -1.29 2.00; Ru(s) -1.61 0.95 0.08; Ru(s) -0.26 -1.42 -0.09; Ru(s) 1.12 0.95 -0.08; Ru(s) 2.41 -1.37 -0.04; Ru(s) -0.26 3.33 -0.12; Ru(s) -3.01 -1.41 -0.13; C(l) 3.98 -4.16 1.86; O(l) 1.20 -5.31 2.55; O(l) 5.26 1.68 2.57"}}, "notes": ["In RPBE the reactant lies above the free molecule at this structure, so barriers and rates from that state mean little there."], "run_times": ["a search for a fragment's layers with the learned potential PET-MAD (162 atoms): 6,387 s on 16 vCPUs (Intel Xeon).", "anneals by molecular dynamics, and relaxations with a learned potential, and not DFT (124 atoms): 108 s on one shared H100.", "relaxations with a learned potential, and not DFT (124 atoms): 2 s on one shared H100.", "rev-vdW-DF2 relaxation of a slab in our DFT code, 4 runs (124 atoms): 232 to 694 s each on 16 vCPUs (AMD EPYC).", "rev-vdW-DF2 single point on a slab in our DFT code, with a search for lower electronic states, 3 runs (124 to 146 atoms): 62 to 3,045 s each on 16 vCPUs (AMD EPYC, Intel Xeon).", "a search for a fragment's poses with the learned potential PET-MAD (122 atoms): 853 s on 16 vCPUs (AMD EPYC).", "a search for a step's saddles with the learned potential PET-MAD, 2 runs (122 to 146 atoms): 487 to 1,059 s each on 16 vCPUs (AMD EPYC).", "a search for a fragment's poses among spectators with the learned potential PET-MAD (146 atoms): 2,066 s on 16 vCPUs (Intel Xeon).", "rev-vdW-DF2 search for a saddle and its ends in our DFT code, with the learned potential PET-MAD choosing the steps (146 atoms): 2,128 s on 16 vCPUs (AMD EPYC).", "r²SCAN+rVV10 single point on a slab in our DFT code, with a search for lower electronic states, 2 runs (124 to 146 atoms): 342 to 399 s each on 16 vCPUs (AMD EPYC).", "optB88-vdW single point on a slab in our DFT code, with a search for lower electronic states, 2 runs (124 to 146 atoms): 107 to 363 s each on 16 vCPUs (AMD EPYC, Intel Xeon).", "RPBE single point on a slab in our DFT code, with a search for lower electronic states, 2 runs (124 to 146 atoms): 135 to 328 s each on 16 vCPUs (AMD EPYC, Intel Xeon).", "rev-vdW-DF2 force constants of an adsorbate by finite differences in our DFT code, 4 runs (146 atoms): 1,446 to 4,343 s each on 16 vCPUs (AMD EPYC, Intel Xeon)."]}